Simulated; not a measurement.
{"formula": "MgIn2", "space_group": "Immm", "property": "orbital make-up of the electronic states", "method": {"name": "r²SCAN, with Löwdin's projections of the states", "program": "our DFT code", "known_error": "In our tests on 61 crystals, our DFT code and VASP agreed within 0.05 eV on a centre and 1 point on a share nine times in ten, but another choice of orbitals often changes a share by 10 to 60% of itself, and typically moves a centre by 0.1 eV, or by 0.3 for an early metal's d and 0.7 for a metal's p."}, "notes": ["Our DFT code projects the states on free atoms' orbitals, made orthogonal by Löwdin's method, and our own script averages over energy, so counts and shares are approximate.", "A shell's centre is the mean energy of the middle 80% of its filled states, over all its element's atoms, and its marks are the means around their 10% and 90% points. Its count includes its share of the bonds, so a formally empty shell has one too.", "Energies are from the Fermi level, and states are counted down to −17 eV. A shell may have gaps between its marks, so its centre is a mean and needn't be a level. Weight in a distant band can pull a mark far out, and the centre too.", "Densities of states are of both spins, and are converged to about 5%, except beside narrow peaks and in dips. Those at the Fermi level are averaged over about 0.1 eV, so beside a steep edge they take in its tail.", "The rest of the states lies in shells that aren't named, such as most elements' outer s, or in no orbital, as between the atoms. Most metals' empty p shells aren't projected on, so their neighbours' counts and shares take in part of that weight.", "These states are calculated without spin–orbit coupling, which would split In 5p."], "caution": "The crystal's structure or ground state is in some doubt; see the notes after the results.", "structure": {"cell": {"a": 3.334, "b": 4.402, "c": 9.802}, "sites": [["Mg", "2a", 0, 0, 0], ["In", "4i", 0, 0, 0.3362]], "relaxed_in": "r²SCAN", "starting_structure": "a calculated one from the Alexandria database"}, "values": {"filled_shells": {"In 5s": {"electrons_per_atom": 1.4, "centre_eV": -4.95, "lower_mark_eV": -8.5, "upper_mark_eV": -1.0}, "In 5p": {"electrons_per_atom": 2.2, "centre_eV": -3.31, "lower_mark_eV": -7.3, "upper_mark_eV": -0.6}}, "states_at_the_fermi_level_per_eV_per_atom": 0.37, "mean_states_per_eV_per_atom_in_ranges_from_the_fermi_level": {"−1.5 to 0 eV": 0.4, "−0.3 to 0 eV": 0.38, "0 to 0.3 eV": 0.38, "0 to 1.5 eV": 0.42}, "shares_at_the_fermi_level_percent": {"In 5p": 64, "In 5s": 21, "the rest": 16}, "states_at_the_fermi_level_per_eV_per_atom_of_its_element": {"In 5s": 0.12, "In 5p": 0.35}}, "ground_state": {"method": "r²SCAN", "program": "our DFT code", "energy_above_hull_meV_per_atom": 29, "magnetic_order": "none"}, "notes_on_the_results": {"notes": ["Within 1.5 eV of the Fermi level the density of states, per eV and atom and averaged over about 0.1 eV, is highest (0.48) at +1.25 eV. Within 1.5 eV of the Fermi level it is lowest (0.37) at the lower end of that range.", "The remaining notes are on the crystal's structure and ground state.", "Another structure of this formula, one built by analogy with a form of MgAl₂, in space group I4_1/amd, lies 10 meV per atom below the crystal."]}, "run_times": {"this_property": ["Our DFT code, r²SCAN single point with density of states (3 atoms, 11×11×11 k-mesh, 21×21×21 k-mesh for the density of states): 13 s on 16 vCPUs (AMD EPYC)."]}}